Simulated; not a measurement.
{"formula": "InGeWO6", "space_group": "P4_2nm", "property": "a calculation that gave no result", "of": {"calculation": "a switching path"}, "method": {"name": "a switching path, for the crystal as relaxed in r²SCAN+U (U = 3 eV on W)", "program": "The DFT code for the ground state"}, "notes": ["The remaining notes are on the crystal's structure and ground state.", "The gap in r²SCAN+U may be too narrow, but a U on Mo or W can also open a gap in a crystal that is really a metal.", "The magnetic orders were compared without spin–orbit coupling, which is strong on W, and can change which is lowest.", "r²SCAN+U can choose the wrong magnetic order, or give one to a crystal that really has none.", "A U can give moments to a compound with one d electron that really has none, as it does the metal SrVO₃, and VO₂, whose ions really pair."], "structure": {"cell": {"a": 4.609, "c": 9.372}, "sites": [["In", "2a", 0, 0, 0], ["Ge", "2a", 0, 0, 0.3343], ["W", "2a", 0, 0, 0.6657], ["O", "4c", 0.1799, 0.1799, 0.4962], ["O", "4c", 0.2047, 0.2047, 0.1841], ["O", "4c", 0.2117, 0.2117, 0.825]], "relaxed_in": "r²SCAN+U (U = 3 eV on W)", "starting_structure": "a calculated one from the Alexandria database"}, "ground_state": {"method": "r²SCAN+U", "program": "dft", "energy_above_hull_meV_per_atom": 35, "magnetic_order": "antiferromagnetic"}, "notes_on_the_results": {"notes": ["The polarisation would be the change from a reference, a non-polar structure halfway to the reversed crystal, and each one that DFT was given couldn't be relaxed, or changed too far as it relaxed. The search found only far references, which take a large shear, or a shift of over 1.2 Å for some atom or 0.56 Å as a root mean square. A real crystal may well not switch by so long a route."]}, "run_times": {"this_calculation": ["r²SCAN+U relaxation, 5 runs (18 atoms, spin-polarised): from 17 s (48 k-points, 5 steps) to 78 s (50 k-points, 24 steps) on 16 vCPUs (Intel Xeon), summing to 3.8 min.", "r²SCAN+U single point (18 atoms, 168 k-points, spin-polarised): 28 s on 16 vCPUs (Intel Xeon).", "Together these used 68 vCPU-minutes."]}}